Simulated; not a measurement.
{"formula": "Mg2WRh5B2", "space_group": "P4/mbm", "property": "plasma frequency and Fermi velocity", "method": {"name": "r²SCAN", "program": "The DFT code and BoltzTraP2 26.3.1", "known_error": "In our tests on 28 metals, its plasma frequencies missed the measured ones by 13% in the median and were mostly too high, most of all in the magnets Fe and FeSn, at 1.7 and 2.6 times the measured."}, "notes": ["BoltzTraP2 interpolated the bands from 220 irreducible k-points. The sums over the Fermi surface are at 300 K, without spin–orbit coupling. The plasma frequency is Drude's, unscreened. All electrons are taken to have one mean free path λ, which isn't calculated. Correlations that make electrons heavier are left out."], "values": {"plasma_frequency_eV": 3.56, "rms_fermi_velocity_1e5_m_per_s": 4.48, "resistivity_times_mean_free_path_1e-16_ohm_m2": 18.8, "lowest_plasma_frequency_eV": 2.95, "highest_plasma_frequency_eV": 4.54, "resistivity_times_mean_free_path_along_best_axis_1e-16_ohm_m2": 11.4, "resistivity_times_mean_free_path_along_worst_axis_1e-16_ohm_m2": 27.8}, "structure": {"cell": {"a": 9.55, "c": 2.882}, "sites": [["Mg", "4g", 0.1775, 0.6775, 0], ["W", "2a", 0, 0, 0], ["Rh", "2c", 0, 0.5, 0.5], ["Rh", "8j", 0.0715, 0.2208, 0.5], ["B", "4g", 0.3793, 0.8793, 0]], "relaxed_in": "r²SCAN", "starting_structure": "a calculated one from the Alexandria database"}, "ground_state": {"method": "r²SCAN", "program": "dft", "energy_above_hull_meV_per_atom": 34, "magnetic_order": "none"}, "notes_on_the_results": {"notes": ["The plasma frequency is 2.95 eV in the ab plane and 4.54 along c, with a root mean square of 3.56. On their own k-mesh, these sums have 0.32 states per eV and atom at the Fermi level.", "The resistivity times λ is 27.8 × 10⁻¹⁶ Ω m² in the ab plane and 11.4 along c, with a harmonic mean of 18.8."]}, "run_times": {"this_property": ["r²SCAN single point with band energies, 5 runs (20 atoms, 162 k-points): from 16 s (bands at 45 k-points) to 66 s (bands at 320 k-points) on 16 vCPUs (Intel Xeon), summing to 3.0 min.", "BoltzTraP2, band interpolation and Boltzmann transport, 3 runs (20 atoms, 12 bands): from 5 s (45 irreducible k-points) to 7 s (220 irreducible k-points) on 4 vCPUs (AMD EPYC), summing to 18 s.", "Together these used 50 vCPU-minutes."]}}